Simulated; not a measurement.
{"formula": "Sc2ZrRh5Ge2", "space_group": "P4/mbm", "property": "optical response and colour of a metal", "method": {"name": "r²SCAN", "program": "dft", "known_error": "In our tests on 21 metals, its reflectance near 633 nm missed the measured one by 4 percentage points in the median, but by 19 to 28 in copper, TiN and AuAl₂, and in an earlier test by 38 in VN."}, "notes": ["The spectrum is that of independent particles, without local fields or spin–orbit coupling. The free electrons' damping isn't calculated, but taken as 0.1 eV. The transitions between bands are smeared by 0.1 eV, and their lifetimes, which would smooth peaks and dips, are left out.", "A reflectance is a flat surface's at normal incidence, and the colour is that of its mirror reflection in daylight. They and ε are means over polarisations. The film is free-standing and has that mean ε, and the sunlight is AM1.5G. The sphere is far smaller than the wavelength, and a value for a range is a mean over photon energy.", "The lowest plasmon is taken as the first energy at which ε₁ rises through zero with an ε₂ under 2, or under 5 if that zero is sharp. The strongest peak of energy loss can lie far higher. Over 8 eV ε₁ often grazes zero, so the plasmon can be many eV wide, and another zero could have counted. Its energy hasn't been tested against measurement."], "caution": "Some of these results are doubtful; see the notes after them.", "structure": {"cell": {"a": 9.483, "c": 3.618}, "sites": [["Sc", "4g", 0.1711, 0.6711, 0], ["Zr", "2a", 0, 0, 0], ["Rh", "2c", 0, 0.5, 0.5], ["Rh", "8j", 0.0699, 0.2086, 0.5], ["Ge", "4g", 0.3734, 0.8734, 0]], "relaxed_in": "r²SCAN", "starting_structure": "a calculated one from the Alexandria database"}, "values": {"unscreened_plasma_energy_of_free_electrons_eV": 3.82, "least_unscreened_plasma_energy_over_polarisations_eV": 1.58, "polarisation_of_plasmon_and_onset": "along c", "lowest_plasmon_eV": 14.17, "interband_onset_eV": null, "reflectance_percent": {"450 nm": 48, "550 nm": 46, "633 nm": 50, "650 nm": 51}, "permittivity_at_633_nm": {"ε1": 4.1, "ε2": 17}, "interband_ε2": {"0.5 eV": 55, "0.75 eV": 46, "1 eV": 35, "1.25 eV": 26, "1.5 eV": 20, "2 eV": 17, "3 eV": 16, "5 eV": 9.2}, "colour_CIELAB": {"L*": 74, "a*": 2, "b*": -1, "C*": 2}, "sunlight_absorbed_by_an_opaque_piece_percent": 44, "daylight_through_a_10_nm_film_percent": 26, "width_of_hyperbolic_range_eV": 0.0, "absorption_of_a_small_sphere_in_water_um2_per_um3": {"400 to 700 nm": 14, "700 to 1350 nm": 4.9}, "mean_interband_ε2_from_800_to_2500_nm": 36}, "ground_state": {"method": "r²SCAN", "program": "dft", "energy_above_hull_meV_per_atom": 91, "magnetic_order": "none"}, "notes_on_the_results": {"notes": ["The free electrons' plasma energy is 3.82 eV (1.6 across c and 6.2 along c). The plasmon is given for light polarised along c, where the crystal conducts best. That polarisation's ε₁ first rises through zero at 2.13 eV, but with an ε₂ of 10 that is too damped to count as a plasmon. The lowest zero that is sharp, or has little loss, is the plasmon at 14.17 eV.", "For light polarised along c, the ε₂ of the transitions between bands is already over 1 at 0.3 eV, the lowest energy that is looked at, so no onset is given. A clear window, in which it stays under 1 just above the plasmon, is looked for only where the plasmon lies under 5 eV.", "At 633 nm, by axis, ε is 7.8 + 20i across c and −3.2 + 10i along c.", "The absorption of a small sphere of it in water has no strong, clear peak between 0.5 and 5 eV, but rises to 58 μm² per μm³ by 5 eV. The sphere's plasmon needs ε₁ near −3.5 and a small ε₂.", "From 0.3 eV, the lowest energy that is looked at, to 2.13 eV, ε₁ is negative for one polarisation and positive for another, and that is the widest of several such stretches. But to count as hyperbolic it has to be larger in size than ε₂ in both, and no such range is 0.05 eV wide. Within that stretch it comes nearest at 0.48 eV, where ε is 27 + 56i across c and −137 + 89i along c.", "Its free electrons move almost only along one direction. Such a metal often opens a gap by a Peierls distortion, which needs a larger cell or less symmetry than the relaxation allows."]}, "run_times": {"this_property": ["r²SCAN single point with independent-particle optics (20 atoms, 192 k-points, 96-point k-mesh for the optics, 329 bands, k·p interpolation between the k-points): 2.2 min on 4 vCPUs (AMD EPYC)."]}}